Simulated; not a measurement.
{"formula": "SrFe2(SO3)4", "space_group": "P2/m", "property": "phonon spectrum", "method": {"name": "harmonic phonons by finite displacements in r²SCAN+U", "program": "The DFT code for the forces and phonopy 4.13 for the interpolation, with our own scripts for the force constants and sums", "known_error": "In our tests of r²SCAN on magnetic insulators, mostly with a U, the highest optical frequency at Γ, without any longitudinal shift, was typically 1% from the measured one and at worst 35% (17 crystals), and the entropy, which lacks the spins' part, up to 22% too low (4)."}, "notes": ["The force constants are from frozen waves at 8 distinct wavevectors, on a superlattice that is at least 10 Å across.", "Its magnetic state has less symmetry than its space group, as has any distortion that comes with it, which can split modes, and where it makes two kinds of one named point, the softer is listed.", "The LO–TO splitting is from Born charges and ε∞ found by perturbation theory with PBEsol+U, on the crystal as relaxed in PBEsol+U, with a U of 3.5 eV on Fe, so the longitudinal modes and the highest frequency are less sure than the rest.", "The sums over the modes are given whether or not the crystal survives to each temperature, and leave out anharmonicity, thermal expansion and the spins' part.", "An instability between the calculated wavevectors could be missed, as could a weak one to a uniform strain.", "The Debye temperature is that of a Debye spectrum with the same mean frequency, and can lie far from the usual one, which rests on the sound waves.", "The dispersion's lines are in the reciprocal axes of the conventional cell, and run from Γ up to the wave that doubles the primitive cell. A point with * is interpolated, which is least sure for the lowest branches, and can make a real mode imaginary. At ζ = 0 the longitudinal modes have their shift for that direction. The moments make some equivalent directions unlike. Each line is only one of those, and its indices don't say which.", "Wavevectors q are in the reciprocal axes of the conventional cell.", "The remaining notes are on the crystal's structure and ground state.", "In our tests on oxides, the gap in r²SCAN with a U missed measured ones by 0.5 eV on average, and was about as often too wide as too narrow.", "r²SCAN+U can choose the wrong magnetic order, or give one to a crystal that really has none."], "structure": {"cell": {"a": 7.029, "b": 5.217, "c": 7.137, "beta": 91.8}, "sites": [["Sr", "1a", 0, 0, 0], ["Fe", "1c", 0, 0, 0.5], ["Fe", "1e", 0.5, 0.5, 0], ["S", "2m", 0.3942, 0, 0.7779], ["S", "2n", 0.2012, 0.5, 0.3702], ["O", "2m", 0.2664, 0, 0.6024], ["O", "2n", 0.3671, 0.5, 0.2411], ["O", "4o", 0.077, 0.2665, 0.3049], ["O", "4o", 0.3193, 0.2274, 0.8967]], "relaxed_in": "r²SCAN+U (U = 2.5 eV on Fe)", "starting_structure": "a calculated one from the Open Quantum Materials Database"}, "values": {"has_imaginary_modes": false, "highest_frequency_cm-1": 1079, "optical_frequencies_at_gamma_cm-1": [87, 88, 97, 98, 101, 110, 136, 158, 163, 172, 172, 181, 184, 188, 200, 206, 237, 243, 245, 248, 267, 268, 273, 280, 290, 293, 310, 311, 328, 353, 444, 457, 468, 471, 472, 476, 476, 502, 635, 640, 669, 670, 785, 786, 799, 809, 870, 873, 889, 921, 987, 995, 1015, 1072], "frequencies_at_zone_boundary_cm-1": {"q = (1/2, 0, 0)": [50, 58, 67, 77, 82, 82, 105, 114, 132, 136, 152, 154, 168, 172, 174, 178, 188, 199, 208, 237, 244, 244, 246, 269, 280, 285, 291, 295, 296, 303, 312, 336, 380, 452, 454, 466, 466, 468, 474, 487, 499, 635, 637, 667, 692, 784, 786, 802, 806, 875, 896, 913, 922, 986, 1005, 1066, 1070], "q = (0, 0, 1/2)": [52, 53, 65, 75, 81, 86, 98, 117, 131, 143, 146, 163, 167, 169, 176, 176, 189, 192, 219, 233, 242, 243, 247, 266, 279, 283, 286, 297, 306, 308, 310, 358, 363, 450, 452, 465, 469, 472, 475, 486, 498, 634, 652, 670, 670, 782, 789, 800, 808, 877, 887, 918, 927, 989, 1003, 1059, 1072], "q = (1/2, 0, 1/2)": [53, 71, 78, 78, 80, 100, 102, 113, 116, 129, 159, 167, 168, 169, 171, 172, 180, 198, 207, 238, 243, 248, 249, 266, 275, 281, 283, 287, 296, 312, 313, 326, 365, 449, 458, 465, 469, 473, 474, 483, 498, 636, 644, 667, 688, 782, 790, 800, 806, 878, 904, 910, 917, 976, 1014, 1041, 1079], "q = (1/2, 1/2, 1/2)": [69, 81, 92, 93, 117, 122, 125, 129, 146, 150, 168, 170, 172, 175, 191, 193, 208, 213, 215, 217, 232, 233, 250, 251, 259, 266, 293, 304, 311, 321, 330, 340, 350, 444, 444, 462, 465, 489, 489, 498, 509, 629, 630, 663, 664, 829, 831, 838, 841, 865, 880, 902, 908, 978, 1008, 1026, 1060], "q = (0, 1/2, 0)": [73, 79, 87, 97, 101, 117, 126, 130, 139, 150, 161, 163, 171, 188, 198, 200, 208, 220, 226, 227, 232, 234, 242, 246, 259, 268, 295, 303, 306, 322, 334, 339, 343, 445, 450, 464, 471, 485, 490, 496, 501, 627, 633, 658, 671, 827, 829, 837, 856, 856, 862, 932, 939, 983, 1011, 1017, 1048], "q = (1/2, 1/2, 0)": [75, 84, 84, 90, 103, 112, 121, 131, 136, 147, 170, 170, 172, 190, 195, 196, 204, 209, 215, 225, 231, 239, 246, 251, 257, 270, 277, 306, 314, 326, 327, 342, 366, 438, 446, 459, 469, 488, 492, 495, 504, 624, 635, 663, 664, 827, 832, 834, 844, 857, 868, 909, 928, 991, 1020, 1028, 1044], "q = (0, 1/2, 1/2)": [77, 95, 95, 96, 110, 116, 116, 122, 140, 156, 160, 164, 184, 191, 191, 206, 207, 210, 213, 217, 219, 236, 242, 254, 259, 273, 275, 310, 310, 332, 332, 340, 355, 440, 447, 457, 467, 492, 493, 493, 500, 627, 632, 657, 672, 832, 837, 844, 844, 854, 861, 905, 929, 998, 1010, 1025, 1047]}, "dispersion_cm-1": {"(ζ, 0, 0)": {"ζ = 0": [0, 0, 0, 88, 89, 97, 98, 101, 111, 136, 160, 163, 172, 172, 181, 184, 190, 200, 216, 237, 243, 245, 248, 267, 273, 280, 290, 293, 309, 310, 311, 332, 378, 444, 457, 468, 471, 472, 476, 476, 502, 635, 640, 669, 685, 785, 786, 799, 809, 873, 889, 918, 921, 995, 997, 1061, 1072], "ζ = 1/4*": [32, 36, 57, 82, 85, 86, 90, 109, 134, 136, 154, 158, 167, 173, 180, 184, 187, 200, 212, 237, 243, 244, 247, 268, 278, 280, 292, 293, 304, 306, 312, 334, 379, 447, 456, 467, 469, 469, 475, 482, 501, 635, 638, 668, 689, 784, 786, 800, 808, 874, 892, 916, 921, 989, 1002, 1063, 1071], "ζ = 1/2": [50, 58, 67, 77, 82, 82, 105, 114, 132, 136, 152, 154, 168, 172, 174, 178, 188, 199, 208, 237, 244, 244, 246, 269, 280, 285, 291, 295, 296, 303, 312, 336, 380, 452, 454, 466, 466, 468, 474, 487, 499, 635, 637, 667, 692, 784, 786, 802, 806, 875, 896, 913, 922, 986, 1005, 1066, 1070]}, "(0, ζ, 0)": {"ζ = 0": [0, 0, 0, 87, 90, 97, 98, 101, 110, 136, 158, 165, 172, 172, 181, 184, 188, 200, 206, 237, 245, 248, 267, 267, 268, 273, 290, 293, 304, 310, 328, 353, 370, 444, 457, 468, 471, 472, 476, 476, 505, 635, 640, 669, 670, 786, 799, 807, 870, 873, 889, 921, 941, 987, 995, 1015, 1072], "ζ = 1/4*": [44, 48, 84, 90, 100, 104, 111, 132, 145, 151, 158, 165, 169, 176, 182, 188, 192, 208, 217, 231, 237, 239, 246, 253, 270, 283, 284, 299, 305, 321, 322, 347, 358, 447, 451, 467, 472, 477, 481, 488, 503, 633, 633, 664, 670, 805, 814, 819, 865, 869, 876, 925, 940, 985, 1005, 1013, 1061], "ζ = 1/2": [73, 79, 87, 97, 101, 117, 126, 130, 139, 150, 161, 163, 171, 188, 198, 200, 208, 220, 226, 227, 232, 234, 242, 246, 259, 268, 295, 303, 306, 322, 334, 339, 343, 445, 450, 464, 471, 485, 490, 496, 501, 627, 633, 658, 671, 827, 829, 837, 856, 856, 862, 932, 939, 983, 1011, 1017, 1048]}, "(0, 0, ζ)": {"ζ = 0": [0, 0, 0, 88, 89, 97, 98, 101, 112, 136, 158, 163, 172, 172, 181, 184, 196, 200, 217, 237, 243, 245, 248, 267, 268, 280, 290, 293, 305, 310, 311, 346, 372, 444, 458, 468, 472, 473, 476, 476, 502, 635, 650, 669, 670, 785, 786, 799, 809, 871, 889, 921, 923, 995, 998, 1056, 1072], "ζ = 1/4*": [34, 34, 57, 75, 81, 91, 98, 108, 125, 140, 153, 165, 167, 169, 181, 186, 190, 195, 219, 236, 241, 243, 248, 267, 276, 280, 289, 295, 299, 310, 314, 350, 369, 446, 456, 467, 470, 473, 475, 481, 501, 635, 651, 670, 670, 783, 788, 800, 809, 873, 888, 919, 925, 991, 1001, 1058, 1072], "ζ = 1/2": [52, 53, 65, 75, 81, 86, 98, 117, 131, 143, 146, 163, 167, 169, 176, 176, 189, 192, 219, 233, 242, 243, 247, 266, 279, 283, 286, 297, 306, 308, 310, 358, 363, 450, 452, 465, 469, 472, 475, 486, 498, 634, 652, 670, 670, 782, 789, 800, 808, 877, 887, 918, 927, 989, 1003, 1059, 1072]}}, "density_of_states": {"bin_width_cm-1": 100, "percent_of_modes": [9, 21, 19, 9, 12, 2, 7, 1, 9, 5, 5]}, "mean_frequency_cm-1": 421, "mean_frequency_by_element_cm-1": {"Sr": 117, "Fe": 238, "S": 498, "O": 451}, "debye_temperature_of_the_mean_frequency_K": 808, "widest_gap_cm-1": 115, "branch_groups": [{"branches": 33, "range_cm-1": [0, 384], "kinetic_energy_percent": {"O": 57, "Fe": 17, "S": 17}}, {"branches": 8, "range_cm-1": [438, 509], "kinetic_energy_percent": {"O": 81, "S": 16}}, {"branches": 4, "range_cm-1": [624, 692], "kinetic_energy_percent": {"O": 70, "S": 29}}, {"branches": 8, "range_cm-1": [782, 941], "kinetic_energy_percent": {"O": 64, "S": 35}}, {"branches": 4, "range_cm-1": [976, 1079], "kinetic_energy_percent": {"O": 71, "S": 29}}], "zero_point_energy_meV_per_atom": 78.3, "vibrational_free_energy_meV_per_atom": {"50 K": 78, "100 K": 76, "200 K": 67, "298 K": 51, "600 K": -32, "1000 K": -196}, "vibrational_entropy_J_per_K_mol_atoms": {"50 K": 1.4, "100 K": 5.1, "200 K": 12.7, "298 K": 19.0, "600 K": 33.1, "1000 K": 45.0}, "isochoric_heat_capacity_J_per_K_mol_atoms": {"50 K": 3.0, "100 K": 7.9, "200 K": 14.1, "298 K": 17.6, "600 K": 22.3, "1000 K": 23.9}, "isochoric_specific_heat_at_298_K_J_per_g_K": 0.645, "mean_on_site_force_constant_N_per_m": {"Sr": 86, "Fe": 237, "S": 668, "O": 273}, "rms_displacement_along_one_axis_at_298_K_Å": {"Sr": 0.101, "Fe": 0.089, "S": 0.089, "O": 0.112}, "rms_displacement_along_one_axis_at_0_K_Å": {"Sr": 0.044, "Fe": 0.042, "S": 0.045, "O": 0.063}, "rms_displacement_by_axis_at_298_K_Å": {"Sr": {"a": 0.099, "b": 0.105, "c": 0.098}, "Fe": {"a": 0.092, "b": 0.074, "c": 0.098}, "S": {"a": 0.088, "b": 0.083, "c": 0.096}, "O": {"a": 0.113, "b": 0.102, "c": 0.12}}}, "ground_state": {"method": "r²SCAN+U", "program": "dft", "energy_above_hull_meV_per_atom": 158, "magnetic_order": "antiferromagnetic"}, "notes_on_the_results": {"notes": ["The optical frequencies at Γ are without the shift of the longitudinal modes, which takes none above the highest.", "The zone's boundary is listed only where a wave doubles the cell. The softest mode there has 45% of its kinetic energy on O, 20% on Fe, 19% on S and 15% on Sr, and moves the atoms mostly along b.", "The forces are those of its calculated antiferromagnetic order at 0 K."]}, "run_times": {"this_property": ["r²SCAN+U single point, 285 runs (spin-polarised): from 22 s (38 atoms, 48 k-points) to 3.8 min (76 atoms, 24 k-points) on 16 vCPUs, summing to 6.1 h.", "PBEsol+U single point, 2 runs (38 atoms, spin-polarised): 37 s (24 k-points) and 45 s (90 k-points) on 16 vCPUs (Intel Xeon).", "PBEsol+U relaxation (38 atoms, 24 k-points, spin-polarised, 6 steps): 41 s on 16 vCPUs (Intel Xeon).", "PBEsol+U single point with band energies, 3 runs (38 atoms, 90 k-points, spin-polarised): from 76 s (bands at 15 k-points) to 2.2 min (bands at 77 k-points) on 16 vCPUs (Intel Xeon), summing to 5.2 min.", "PBEsol+U DFPT permittivity and Born charges with their ground state (38 atoms, 36 k-points, further k-points of its own for the field's response, spin-polarised): 1.9 min on 16 vCPUs (Intel Xeon).", "phonopy, phonon spectrum and thermal properties from given force constants (19 atoms): 8 s on 4 vCPUs (AMD EPYC).", "phonopy, phonon density of states from given force constants (19 atoms): 4 s on 4 vCPUs (AMD EPYC).", "phonopy, phonon dispersion from given force constants (19 atoms): 2 s on 4 vCPUs (AMD EPYC).", "Together these used 100 vCPU-hours."]}}